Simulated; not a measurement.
{"formula": "Bi3CuO6", "space_group": "P2/m", "property": "core-level shift in X-ray photoemission", "of": {"line": "O 1s", "reference": "IrO₂, in space group 136"}, "method": {"name": "r²SCAN without spin–orbit coupling, with a core electron taken out of one atom in a supercell of 40 atoms, and the valence electrons relaxed (ΔSCF). Our own script subtracts the reference crystal's result", "program": "VASP 6.6.1, with our DFT code and pydefect 0.10.1 for a charged supercell's images", "known_error": "In our tests on 16 lines of oxides with a gap, 11 shifts were 0.4 to 1.5 eV above the measured ones, by 1.1 on average, and the others, which were Ti's and those of the narrow-gap Bi₂O₂Se, were up to 0.8 below them."}, "notes": ["The hole leaves the supercell charged. The screening part includes a correction of +0.31 eV for its periodic images, with the electrons' permittivity of 6.7 to 8.7 that our DFT code gives in r²SCAN.", "Counted from the valence band's top, as the known error's measurements of such crystals are too, a shift tells as much of that top as of the atom's charge. Counted from the Fermi level, as most spectra are, the line would lie higher by up to that top's real distance from the conduction band. The top is r²SCAN's, whose error differs between kinds of state, so a small shift between two crystals with unlike tops may be the functional's.", "The sites of O are numbered as the structure lists them, and a value without a site is the mean over its atoms.", "A positive shift is a higher binding energy than the reference's. The initial-state part is from the level's depth in the ground state, and the screening part is positive where the hole is screened less well than in the reference. Satellites, vibrations and surfaces are left out.", "The level's depth is from the crystal's own cell, and the screening part from two runs of the supercell with the same settings, with the hole and without. There the hole's atom is a species of its own, and the others may have softer PAW files.", "The reference was calculated at its measured structure.", "The remaining notes are on the crystal's structure and ground state.", "r²SCAN binds monovalent Cu in oxides too weakly against divalent Cu and the metal, by about 0.1 eV for each Cu atom in our test against measurement. So it makes Cu₂O unstable against CuO and Cu, though the real one is stable.", "r²SCAN puts Cu's and Ag's filled d levels too high, so such a compound's gap is typically 0.8 to 1.5 eV too narrow, and can close."], "values": {"binding_energy_from_the_valence_band_top_eV": 528.05, "binding_energy_shift_eV": -1.95, "initial_state_part_eV": -2.37, "screening_part_eV": 0.43, "binding_energy_from_the_valence_band_top_by_site_eV": {"O1": 528.09, "O2": 528.04}, "binding_energy_shift_by_site_eV": {"O1": -1.91, "O2": -1.96}, "initial_state_part_by_site_eV": {"O1": -2.48, "O2": -2.32}, "screening_part_by_site_eV": {"O1": 0.56, "O2": 0.36}, "counted_from": "the valence band's top", "reference_counted_from": "the Fermi level"}, "structure": {"cell": {"a": 3.979, "b": 5.561, "c": 6.758, "beta": 102.42}, "sites": [["Bi", "1a", 0, 0, 0], ["Bi", "2n", 0.3716, 0.5, 0.7267], ["Cu", "1c", 0, 0, 0.5], ["O", "2j", 0.5, 0.2643, 0], ["O", "4o", 0.0799, 0.233, 0.3221]], "relaxed_in": "r²SCAN", "starting_structure": "a calculated one, made by putting other elements into a structure from the Materials Project or the Crystallography Open Database and relaxing it with the learned potential PET-OMat"}, "ground_state": {"method": "r²SCAN", "program": "our DFT code", "energy_above_hull_meV_per_atom": 56, "magnetic_order": "none"}, "notes_on_the_results": {"notes": ["The remaining notes are on the crystal's structure and ground state.", "The crystal's relaxation began in space group P-1 with 10 atoms in the primitive cell, and ended within 0.03 Å of the higher symmetry of space group P2/m."]}, "run_times": {"this_property": ["Our DFT code, r²SCAN DFPT permittivity and Born charges with their ground state (10 atoms, 224 k-points, 896-point k-mesh for the field's response in a reduced basis, 1,600-point k-mesh for the sum of the electric susceptibility): 6.3 min on 16 vCPUs (AMD EPYC).", "pydefect, image-charge correction: 1 s on 4 vCPUs (AMD EPYC).", "Its runs, timed or not, include those on its reference."]}}